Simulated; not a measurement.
{"formula": "ThAu2Hg", "space_group": "Fm-3m", "property": "relaxed structure and formation energy", "method": {"name": "r²SCAN", "program": "our DFT code", "known_error": "On alloys and other crystals with few anions or none in our tests, it missed measured formation enthalpies by 0.05 eV per atom and volumes by 1.5% on average. Its competing phases and elements may have used any of our builds. Put on one zero, their energies agreed within 0.13 meV per atom in nine of ten, but about one magnetic run in fifty ended in another state."}, "notes": ["A learned potential took the relaxation's first steps, and DFT finished it. No distortion of lower symmetry was looked for, except any that an order of spins or orbitals brings, so the crystal may be unstable against one.", "The values with spin–orbit coupling rest on a further run, with no atom moved. All the others leave it out. In our tests on ThN and ThTe, the coupling raised the formation energy by 0.01 eV per atom in our DFT code, but by 0.06 and 0.03 in VASP.", "The hull is built from a list of measured and predicted phases of these elements, in the same method. Most of those were relaxed by a learned potential and then loosely by DFT, which in a few left the potential's cell as it was.", "In our tests the cohesive energies of 22 transition metals missed by 0.4 eV per atom on average, and a compound carries its elements' errors in proportion.", "In our tests the cohesive energies of Th to Cm missed by up to 1 eV per atom.", "The states at the Fermi level are averaged over about 0.1 eV.", "The formation energy is relative to fcc Th, fcc Au and solid Hg.", "Thorium has no stable isotope, so this crystal is radioactive."], "structure": {"cell": {"a": 7.12}, "sites": [["Th", "4a", 0, 0, 0], ["Au", "8c", 0.25, 0.25, 0.25], ["Hg", "4b", 0.5, 0.5, 0.5]], "relaxed_in": "r²SCAN", "before_relaxation": {"source": "a calculated one from the Alexandria database", "space_group": "Fm-3m", "cell": {"a": 7.161}, "sites": [["Th", "4a", 0, 0, 0], ["Au", "8c", 0.25, 0.25, 0.25], ["Hg", "4b", 0.5, 0.5, 0.5]]}}, "values": {"formation_energy_eV_per_atom": -0.595, "energy_above_hull_meV_per_atom": 10, "cohesive_energy_eV_per_atom": 3.91, "band_gap_eV": 0.0, "states_at_fermi_level_per_eV_per_atom": 0.51, "unenhanced_sommerfeld_coefficient_mJ_per_K2_per_mol_of_atoms": 1.2, "density_g_per_cm3": 15.21, "volume_Å3_per_atom": 22.56, "magnetic_order": "none", "formation_energy_with_spin_orbit_eV_per_atom": -0.617, "band_gap_with_spin_orbit_eV": 0.0, "states_at_fermi_level_with_spin_orbit_per_eV_per_atom": 0.49, "dimensions_of_bonding": 3, "is_polar": false, "nearest_neighbours_Å": {"Au–Hg": 3.08, "Th–Au": 3.08}, "neighbours": {"Th": "8 Au at 3.08 Å and 6 Hg at 3.56 Å", "Au": "4 Th at 3.08 Å, 4 Hg at 3.08 Å and 6 Au at 3.56 Å", "Hg": "8 Au at 3.08 Å and 6 Th at 3.56 Å"}, "lowest_mixture_of_other_formulas": [{"formula": "ThAu2", "space_group": "P6/mmm", "share_of_atoms": 0.75, "formation_energy_eV_per_atom": -0.777, "structure_is_from": "the Materials Project"}, {"formula": "Hg", "share_of_atoms": 0.25}], "energy_above_that_mixture_meV_per_atom": -12}, "notes_on_the_results": {"notes": ["The crystal lies 10 meV per atom above another structure of this formula, one from our own calculations in space group Cmcm. That structure has a formation energy of −0.605 eV per atom and 22.5 Å³ per atom, and is listed with 8 atoms in its primitive cell. On its own mesh of k-points, that structure's gap is zero in r²SCAN.", "The relaxed crystal is itself among the listed phases, one built by analogy with a form of CeAu₂Hg.", "No lower state came from starting with parallel or opposed spins."]}, "run_times": {"relaxation_and_ground_state": ["The learned potential PET-MAD, first guess at the structure, which DFT may not use (4 atoms): 11 s on 4 vCPUs (AMD EPYC).", "Our DFT code, r²SCAN single point, 9 runs: from 4 s (4 atoms, 7×7×7 k-mesh, light settings) to 21 s (8 atoms, 256 k-points, spin-polarised, light settings) on 4 vCPUs (Intel Xeon), summing to 82 s.", "Our DFT code, r²SCAN relaxation, 2 runs (4 atoms): 6 s (432 k-points, 4 steps) and 12 s (13×13×13 k-mesh, 3 steps) on 4 vCPUs (Intel Xeon).", "Our DFT code, r²SCAN single point with band energies (4 atoms, 8×8×8 k-mesh, bands at 96 k-points): 10 s on 4 vCPUs (Intel Xeon).", "Our DFT code, r²SCAN single point with density of states (4 atoms, 12×12×12 k-mesh): 11 s on 4 vCPUs (Intel Xeon).", "Our DFT code, r²SCAN+SOC single point with density of states (4 atoms, 12×12×12 k-mesh): 10 s on 16 vCPUs (Intel Xeon).", "Together these used 11 vCPU-minutes."]}}